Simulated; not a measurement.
{"fragment": "F", "formula": "F", "covered_by": "Zn*, 12 in the cell, or 11.9 a nm²", "face": "Rh(111)", "about": "Part of a network of reactions for the thermal atomic layer deposition of Rh on itself. The slab was cut from the crystal at rev-vdW-DF2's lattice (a = 3.811 Å), and is 6.6 Å thick, with its lowest 50% of atoms held. In rev-vdW-DF2's tests of this slab with Cl, CO and an adatom, a finer k-mesh than the energies' moved an energy of adsorption by up to 0.01 eV (0.6%), a wider cell (where the site was the same) by 0.04 eV (2.1%), and more held layers by 0.06 eV (3.0%), where the percentages are of those energies' mean size. The clean slab has no moment in rev-vdW-DF2, but r²SCAN+rVV10 has a magnetic state that is 3 meV an atom lower, which isn't used.", "method": "Plane-wave PAW DFT in our DFT code. rev-vdW-DF2 made the structures and vibrations, from starts that learned potentials proposed, and r²SCAN+rVV10, optB88-vdW and RPBE are single points on those structures. optB88-vdW is close kin to rev-vdW-DF2, so their agreement shows little. RPBE has no dispersion, so it binds large fragments too weakly, to the slab and to each other. A star marks what is adsorbed. Energies are electronic, with no zero-point energy unless they say so. PET-MAD ran with D3 dispersion. The slab is Rh64, with its lowest 32 atoms held, in a cell of 1.01 nm² by 22.5 Å, with a dipole correction. Its k-mesh is 2×2 shifted for structures and 3×3 shifted for energies, which are extrapolated from a Gaussian smearing of 0.2 eV. Each energy had a search for lower electronic states. rev-vdW-DF2's also tested for a magnet, and the other methods have spin only where it found one. In a bond or a structure the slab's atoms are marked (s) and the layer's (l), and z is from the slab's highest atom under the layer alone. Atoms count as bonded within 1.22 times the sum of their covalent radii plus 0.1 Å, and hollows of different stacking aren't told apart. Wavenumbers are with the slab held still, so by the reduced mass the stretch of a bond to one of its atoms is too low, by up to about half where that atom is much the lighter. The layer is held still too, so the stretch of a heavy atom's bond to one of its light atoms can be several times too low. The layer serves as the surface. Its atoms stay near their places in the lowest arrangement found in which all touch the slab, and none of the slab's moves by over about 1.8 Å. Each energy is taken against that layer alone. Whatever the equation names is added to the whole layer. Whether such a layer would form, or last at a process's temperature, isn't tested here.", "the_layer_alone_in_rev-vdW-DF2": {"copies_by_their_bonds": {"Zn to 3 Rh": 12}, "contacts_of_bonding_length_between_copies": {"Zn–Zn": 29}}, "known_errors": ["Against 9 binding energies of H, O and small molecules on Ru, Rh and Ir, derived from measurements, the mean absolute error was 0.33 eV (29% of the mean size) in rev-vdW-DF2, 0.49 (43%) in r²SCAN+rVV10, 0.33 (29%) in optB88-vdW and 0.29 (25%) in RPBE. In rev-vdW-DF2, all of them were too strong. RPBE's error is mostly that of NH₃ and two alkanes, which it binds too weakly or not at all. In rev-vdW-DF2, 7 differences between them of over 0.2 eV (0.61 on average) were 25% off, and 100% had the right sign. So rev-vdW-DF2 missed our pass mark (0.2 eV and 25%, with differences under 50% off and 85% right in sign). Trends between faces are barely tested. No measured case had a halogen, a precursor or a large ligand, or was on Mo or a compound.", "That check is of clean faces. Among spectators only two values were checked, water's binding among O on Ru and CO's barrier to burning among O on Rh (with 0.44 of a layer, against the measured 0.5), and the mean absolute error was 0.18 eV (20% of the mean size) in rev-vdW-DF2, 0.33 (37%) in r²SCAN+rVV10, 0.18 (21%) in optB88-vdW and 0.27 (30%) in RPBE. These are too few for a pass.", "A lower arrangement may exist. A fragment that is no step's reactant has seldom had such a start.", "Of 161 random states and tops on covered faces, a search twice as long from another seed found one lower by over 0.1 eV for 29 (18%), by 1.12 eV at most, and only a higher one for 25. It found one for 1 of the 2 that had none.", "In 14 random cases with no spin in the narrower cells, VASP's r²SCAN+rVV10 gave the saddles' heights over their two ends within 0.008 eV of this program's on average (1.0% of their mean size), and 0.04 eV at worst."], "search": "The learned potential PET-MAD relaxed 32 starts. Another learned potential relaxed the lowest again, with more starts. DFT relaxed 5 of the proposed structures.", "reaction": "F(g) → F*", "its_energy_eV": {"covered": {"rev-vdW-DF2": -4.66, "r²SCAN+rVV10": -4.47, "optB88-vdW": -4.7, "RPBE": -4.21, "range": "0.49 eV, 11% of their mean size (0.23 eV without RPBE)", "signs": "agree"}, "clean": {"rev-vdW-DF2": -3.77, "r²SCAN+rVV10": -3.75, "optB88-vdW": -3.74, "RPBE": -3.23}}, "rise_from_the_clean_face_eV": {"rev-vdW-DF2": -0.89, "r²SCAN+rVV10": -0.72, "optB88-vdW": -0.96, "RPBE": -0.98, "range": "0.26 eV, 29% of their mean size (0.24 eV without RPBE)", "signs": "agree"}, "in_rev-vdW-DF2": {"bonded": "F to 2 Zn", "bonded_on_the_clean_face": "F to 3 Rh", "bonds_to_the_slab_Å": {"F1–Zn(l)": [1.98, 1.98]}, "bader_charge_e": -0.73, "work_function_eV": {"the_layer_alone": 4.59, "with_it": 4.74}, "wavenumbers_cm-1": "99 250 340", "structure_Å": "F1 0.00 0.00 3.40; Zn(l) -1.45 -0.07 2.04; Zn(l) 1.45 -0.09 2.04"}, "notes_on_the_results": {"doubts": ["F* moves an atom of the slab or the layer by 1.43 Å, so it doesn't simply lie on the face as that was cut."]}, "run_times": ["a search for a fragment's layers with the learned potential PET-MAD (84 atoms): 1,088 s on 16 vCPUs (AMD EPYC).", "anneals by molecular dynamics, and relaxations with a learned potential, and not DFT (76 atoms): 107 s on one shared H100.", "relaxations with a learned potential, and not DFT, 2 runs (76 to 77 atoms): 2 s each on one shared H100.", "rev-vdW-DF2 relaxation of a slab in our DFT code, 10 runs (76 to 77 atoms): 39 to 184 s each on 16 vCPUs (AMD EPYC, Intel Xeon).", "rev-vdW-DF2 single point on a slab in our DFT code, with a search for lower electronic states, 3 runs (76 to 77 atoms): 20 to 509 s each on 16 vCPUs (AMD EPYC, Intel Xeon).", "a search for a fragment's poses with the learned potential PET-MAD (77 atoms): 82 s on 16 vCPUs (AMD EPYC).", "r²SCAN+rVV10 single point on a slab in our DFT code, with a search for lower electronic states, 2 runs (76 to 77 atoms): 129 to 292 s each on 16 vCPUs (AMD EPYC, Intel Xeon).", "optB88-vdW single point on a slab in our DFT code, with a search for lower electronic states, 2 runs (76 to 77 atoms): 48 to 63 s each on 16 vCPUs (AMD EPYC).", "RPBE single point on a slab in our DFT code, with a search for lower electronic states, 2 runs (76 to 77 atoms): 34 to 56 s each on 16 vCPUs (AMD EPYC).", "rev-vdW-DF2 force constants of an adsorbate by finite differences in our DFT code (77 atoms): 157 s on 16 vCPUs (AMD EPYC)."]}